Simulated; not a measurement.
{"formula": "La2Pd4CuGe3", "space_group": "P-4m2", "property": "relaxed structure and formation energy", "method": {"name": "r²SCAN", "program": "dft", "known_error": "On alloys and other crystals with few anions or none in our tests, it missed measured formation enthalpies by 0.05 eV per atom and volumes by 1.5% on average. Its competing phases and elements may have used any of our builds. Put on one zero, their energies agreed within 0.13 meV per atom in nine of ten, but about one magnetic run in fifty ended in another state."}, "notes": ["A learned potential took the relaxation's first steps, and DFT finished it. No distortion of lower symmetry was looked for, except any that an order of spins or orbitals brings, so the crystal may be unstable against one.", "The hull is built from a list of measured and predicted phases of these elements, in the same method. Most of those were relaxed by a learned potential and then loosely by DFT, which in a few left the potential's cell as it was.", "In our tests the cohesive energies of 22 transition metals missed by 0.4 eV per atom on average, and a compound carries its elements' errors in proportion.", "The states at the Fermi level are averaged over about 0.1 eV.", "A label such as Pd1 counts that element's sites, in the structure's order.", "The formation energy is relative to double hcp La, fcc Pd (ferromagnetic in r²SCAN, unlike the real metal; the moments lower that metal by about 10 meV per Pd atom), fcc Cu and diamond Ge.", "Our list of phases has no other structure of this formula, so none was compared."], "values": {"formation_energy_eV_per_atom": -0.804, "energy_above_hull_meV_per_atom": 7, "cohesive_energy_eV_per_atom": 4.78, "band_gap_eV": 0.0, "states_at_fermi_level_per_eV_per_atom": 0.52, "unenhanced_sommerfeld_coefficient_mJ_per_K2_per_mol_of_atoms": 1.23, "density_g_per_cm3": 8.53, "volume_Å3_per_atom": 19.17, "magnetic_order": "none", "dimensions_of_bonding": 3, "is_polar": false, "nearest_neighbours_Å": {"Pd–Ge": 2.47, "Pd–Cu": 2.52, "La–Cu": 3.26}, "neighbours": {"La": "2 Cu at 3.26 Å, 6 Ge (2 at 3.26 and 4 at 3.35 Å) and 8 Pd (4 at 3.31 and 4 at 3.39 Å) [1 more Ge at 3.87 Å]", "Pd1 and Pd2": "4 Ge at 2.54 Å, 4 Pd at 3.09 Å and 4 La at 3.39 Å", "Pd3": "3 Ge (1 at 2.47 and 2 at 2.52 Å), 2 Cu at 2.52 Å and 4 La at 3.31 Å", "Cu": "4 Pd at 2.52 Å, 4 Ge at 3.09 Å and 4 La at 3.26 Å", "Ge1": "4 Pd at 2.52 Å, 4 Cu at 3.09 Å and 4 La at 3.26 Å", "Ge2": "5 Pd (1 at 2.47 and 4 at 2.54 Å) and 4 La at 3.35 Å [1 more La at 3.87 Å]"}, "lowest_mixture_of_other_formulas": [{"formula": "La2Pd3Ge3", "space_group": "Pmmn", "share_of_atoms": 0.533, "formation_energy_eV_per_atom": -0.944, "structure_is_by_analogy": true}, {"formula": "LaPd3Ge2", "space_group": "C2/m", "share_of_atoms": 0.286, "formation_energy_eV_per_atom": -0.835, "structure_is_from": "Alexandria"}, {"formula": "Cu", "share_of_atoms": 0.1}, {"formula": "La4Pd12Ge", "space_group": "Im-3m", "share_of_atoms": 0.081, "formation_energy_eV_per_atom": -0.857, "structure_is_by_analogy": true}], "energy_above_that_mixture_meV_per_atom": 7}, "structure": {"cell": {"a": 4.375, "c": 10.015}, "sites": [["La", "2g", 0, 0.5, 0.258], ["Pd", "1a", 0, 0, 0], ["Pd", "1b", 0.5, 0.5, 0], ["Pd", "2g", 0, 0.5, 0.6245], ["Cu", "1c", 0.5, 0.5, 0.5], ["Ge", "1d", 0, 0, 0.5], ["Ge", "2g", 0, 0.5, 0.8712]], "relaxed_in": "r²SCAN", "before_relaxation": {"source": "a calculated one from the Alexandria database", "space_group": "P-4m2", "cell": {"a": 4.404, "c": 10.097}, "sites": [["La", "2g", 0, 0.5, 0.2592], ["Pd", "1a", 0, 0, 0], ["Pd", "1b", 0.5, 0.5, 0], ["Pd", "2g", 0, 0.5, 0.6269], ["Cu", "1c", 0.5, 0.5, 0.5], ["Ge", "1d", 0, 0, 0.5], ["Ge", "2g", 0, 0.5, 0.8722]]}}, "notes_on_the_results": {"notes": ["No lower state came from starting with parallel or opposed spins."]}, "run_times": {"relaxation_and_ground_state": ["The learned potential PET-MAD, first guess at the structure, which DFT may not use (10 atoms): 9 s on 4 vCPUs (AMD EPYC).", "r²SCAN single point, 9 runs (10 atoms): from 10 s (192 k-points, light settings) to 27 s (486 k-points) on 4 vCPUs (AMD EPYC), summing to 2.5 min.", "r²SCAN single point, 3 runs (20 atoms, spin-polarised, light settings): from 17 s (98 k-points) to 37 s (128 k-points) on 16 vCPUs (AMD EPYC), summing to 77 s.", "r²SCAN relaxation (10 atoms, 196 k-points, 5 steps): 20 s on 4 vCPUs (AMD EPYC).", "r²SCAN single point with band energies (10 atoms, 256 k-points, bands at 126 k-points): 15 s on 16 vCPUs (AMD EPYC).", "Together these used 36 vCPU-minutes."]}}